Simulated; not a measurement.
{"material": "amorphous Ag₁₁Se₆₀S₂₉", "family": "selector and phase-change alloys", "design": {"base": "Se", "second": "S", "second_percent": 29, "third": "Ag", "third_percent": 11, "fourth": null, "fourth_percent": 0}, "nominal_atomic_percent": {"Ag": 11.0, "S": 29.0, "Se": 60.0}, "method": "One cell of this glass, which learned potentials quenched from the melt and DFT then relaxed. One cell's values scatter about the glass's. The melts were cooled under a load, which was chosen to bring six trial glasses near their measured densities. So fast a quench leaves more disorder than a real glass has, and the composition may really crystallise or unmix. VASP then calculated the cells in r²SCAN+rVV10 at one k-point, without spin. A learned potential proposes how the ions follow a strain or a field, and directions in which it slides are pinned. That can leave one cell's modulus a fifth too high. The moduli are Voigt's averages, an upper bound. Neighbours are counted within 0.4 Å of the sum of their covalent radii but not across four-membered rings, and their means are over the atoms. The mean bond length averages each kind of bond's median. The formation energy is from the elements' crystals and molecules, with no correction. The electrons' responses are plain r²SCAN's. The spectrum is of independent electrons on a finer mesh, with the empty bands raised by HSE06's shift. Tauc's line is fitted where α is 100,000 to 400,000 per cm. The index is at 1550 nm, from that spectrum alone. The index leaves out the defects' absorption, below the Tauc gap or under 0.25 eV in r²SCAN. A nearly gapless cell's index can be a fifth from the others'.", "check_against_measurements": {"summary": "Against measurements on chalcogenide films and glasses, this method's mean error, and its root-mean-square error in a change, were: density 3% low and 4% (32 cases, and 1 with no value); Young's modulus 14% low and 20% (32 cases); index 7% high and 11% (18 cases); dielectric constant κ 4% high and 24% (8 cases, and 2 with no value); Tauc gap 22% low and 29% (27 cases). Over amorphous materials of all sorts, they were 1% high and 2% for 50 bond lengths, and 1% high and 13% for 53 coordination numbers. Between like materials the Tauc gap did no better than predicting no change. There were too few cases to judge dielectric constant κ. No formation energy or thermal conductivity was compared.", "properties": {"density": {"bar": "met", "least_change_taken_as_resolved": "10%"}, "Young's modulus": {"bar": "missed, with an error in a change of 20%, against a bar of 13% and 44% for predicting no change", "least_change_taken_as_resolved": "22%"}, "refractive index": {"bar": "missed, with an error in a change of 11%, against a bar of 3.5% and 22% for predicting no change", "least_change_taken_as_resolved": "13%"}, "mean bond length": {"bar": "missed, with an error in a change of 2.7% among films, against a bar of 2% and 22% for predicting no change", "least_change_taken_as_resolved": "4%"}, "mean coordination number": {"bar": "missed, with an error in a change of 13% (15% among films), against a bar of 10% and 69% for predicting no change", "least_change_taken_as_resolved": "17%"}}, "failed": {"Tauc gap, between like materials": "an error in a change of 29%, against a bar of 9% and 24% for predicting no change"}}, "atoms_in_the_cell": {"Ag": 10, "S": 28, "Se": 58}, "density_g_per_cm3": 4.251, "youngs_modulus_gpa": 16.111, "mean_coordination": 2.438, "mean_bond_length_angstrom": 2.401, "formation_energy_ev_per_atom": 0.113, "refractive_index": 3.505, "bulk_modulus_gpa": 16.312, "shear_modulus_gpa": 6.032, "hse06_gap_between_levels_at_gamma_ev": 0.292, "failures": ["It gave no response to a field. Its gap in r²SCAN is under 0.25 eV, which is too narrow for a finite field."], "structure_from_the_learned_potential": {"cubic_cell_side_angstrom": 13.505, "positions_angstrom": {"Ag": [[4.386, 7.946, 11.346], [1.686, 9.999, 3.639], [5.044, 12.672, 4.021], [4.246, 10.44, 2.45], [2.573, 10.131, 10.876], [5.75, 4.559, 0.601], [12.568, 3.849, 6.303], [10.046, 6.364, 11.039], [8.026, 11.405, 3.559], [8.888, 5.065, 1.496]], "S": [[3.683, 7.52, 8.82], [8.261, 9.405, 8.507], [4.289, 4.313, 10.698], [1.851, 8.061, 11.922], [9.031, 10.859, 5.751], [3.492, 1.33, 1.77], [11.439, 5.439, 1.234], [11.745, 2.196, 10.1], [10.102, 12.037, 2.414], [12.178, 7.228, 11.819], [7.68, 7.67, 7.462], [11.105, 10.366, 2.199], [8.695, 1.111, 9.758], [4.603, 6.332, 1.918], [10.644, 0.897, 9.073], [5.641, 3.357, 2.827], [6.643, 13.133, 2.266], [11.429, 7.411, 3.544], [7.439, 3.354, 3.603], [3.496, 11.618, 9.23], [0.599, 2.243, 5.317], [11.257, 7.68, 7.2], [0.953, 6.287, 3.601], [6.227, 9.616, 3.682], [8.914, 12.687, 6.554], [9.483, 8.906, 9.961], [6.19, 9.641, 11.163], [5.289, 5.597, 11.847]], "Se": [[6.63, 6.346, 8.819], [5.207, 10.726, 8.268], [1.674, 0.108, 1.75], [8.195, 12.575, 10.393], [1.636, 4.713, 0.436], [12.073, 13.176, 6.136], [3.122, 11.722, 5.325], [11.563, 4.19, 8.863], [0.809, 5.905, 7.572], [5.518, 2.572, 8.077], [8.02, 9.086, 12.093], [11.944, 2.038, 2.418], [10.891, 1.036, 0.544], [6.279, 11.659, 0.658], [10.253, 3.623, 5.041], [7.272, 4.715, 5.533], [12.932, 11.376, 13.129], [11.052, 10.656, 11.954], [4.566, 12.525, 12.796], [7.342, 8.798, 1.935], [12.759, 6.606, 5.867], [10.364, 1.519, 4.09], [2.738, 1.237, 9.96], [12.489, 10.085, 4.042], [8.213, 4.878, 9.909], [1.629, 3.131, 9.053], [0.654, 12.062, 11.21], [2.092, 11.264, 1.26], [0.206, 12.998, 7.74], [6.967, 0.14, 6.006], [0.08, 3.106, 13.304], [4.234, 8.136, 0.847], [5.553, 1.029, 12.227], [11.851, 7.643, 0.361], [9.556, 7.52, 4.623], [12.25, 9.626, 7.564], [1.723, 1.207, 6.8], [8.612, 1.555, 0.712], [1.947, 8.095, 7.788], [9.328, 12.254, 12.422], [1.769, 0.567, 11.957], [13.186, 12.364, 4.24], [0.158, 9.109, 9.336], [7.891, 6.811, 3.1], [1.72, 4.394, 2.832], [5.466, 6.002, 4.98], [4.495, 2.703, 5.916], [5.551, 0.232, 7.925], [4.357, 9.951, 6.194], [3.881, 2.401, 13.34], [2.548, 7.625, 4.362], [8.051, 3.56, 13.075], [3.58, 4.791, 5.925], [11.512, 4.261, 12.941], [2.085, 4.807, 10.698], [9.422, 3.99, 7.995], [1.814, 8.298, 0.587], [8.079, 6.905, 12.882]]}}, "structure_relaxed_by_dft": {"cubic_cell_side_angstrom": 13.682, "positions_angstrom": {"Ag": [[4.506, 8.101, 11.539], [1.522, 9.819, 3.388], [5.759, 12.85, 4.234], [4.198, 10.548, 2.568], [2.751, 10.197, 10.624], [5.837, 4.791, 0.542], [0.369, 3.644, 6.489], [9.948, 6.462, 11.088], [8.128, 11.093, 3.402], [9.167, 5.448, 1.014]], "S": [[3.382, 7.975, 8.74], [8.13, 9.611, 8.621], [4.087, 4.651, 10.693], [1.909, 8.206, 11.778], [8.88, 10.829, 5.696], [3.779, 1.289, 1.958], [11.673, 5.521, 1.098], [11.914, 1.821, 9.38], [10.166, 12.044, 2.564], [11.973, 7.487, 11.908], [7.535, 7.883, 7.556], [11.361, 10.527, 2.279], [8.813, 1.388, 10.297], [4.391, 6.358, 1.804], [10.164, 1.145, 8.734], [5.801, 3.494, 2.695], [6.965, 12.94, 2.094], [11.363, 7.512, 3.581], [7.462, 3.318, 3.699], [3.781, 11.973, 9.354], [1.312, 1.606, 5.413], [11.081, 7.896, 7.335], [0.859, 6.253, 3.905], [6.167, 9.535, 3.642], [9.154, 12.707, 6.3], [9.47, 9.196, 9.964], [6.193, 9.849, 11.101], [5.216, 5.718, 11.93]], "Se": [[6.685, 6.447, 8.958], [5.133, 11.002, 7.948], [1.888, 0.125, 2.143], [8.27, 13.031, 10.893], [1.862, 4.608, 0.898], [12.65, 13.141, 6.523], [3.362, 12.171, 4.77], [11.756, 4.166, 9.09], [0.34, 5.993, 7.844], [6.097, 2.564, 8.567], [7.99, 9.309, 12.102], [12.057, 2.196, 2.765], [10.81, 1.306, 0.939], [6.34, 11.586, 0.464], [11.542, 4.004, 5.423], [7.261, 4.671, 5.659], [13.159, 11.44, 13.151], [11.08, 10.851, 12.278], [4.552, 12.628, 12.995], [7.25, 8.734, 1.856], [12.582, 6.85, 6.059], [10.812, 1.81, 4.724], [2.603, 1.4, 10.241], [12.59, 10.191, 4.182], [8.416, 5.015, 9.698], [1.245, 3.215, 9.645], [0.635, 12.074, 11.182], [2.118, 11.546, 1.406], [0.838, 12.442, 7.715], [7.362, 0.335, 6.002], [0.236, 3.078, 0.151], [4.104, 8.233, 0.787], [5.565, 0.993, 12.493], [11.843, 7.743, 0.33], [9.443, 7.501, 4.554], [12.073, 9.843, 7.709], [2.427, 0.345, 6.69], [8.549, 1.858, 0.904], [1.572, 8.194, 7.718], [9.536, 12.576, 12.821], [1.714, 0.345, 12.109], [13.303, 12.476, 4.378], [13.555, 9.266, 9.412], [7.921, 6.701, 2.934], [1.77, 4.367, 3.267], [5.493, 5.994, 5.163], [4.479, 2.852, 6.754], [5.991, 0.311, 8.042], [3.688, 10.348, 6.227], [3.919, 2.296, 13.66], [2.437, 7.686, 4.526], [8.005, 3.706, 13.146], [3.745, 4.984, 6.617], [12.152, 4.401, 12.959], [1.859, 5.032, 11.042], [10.09, 4.408, 7.523], [1.763, 8.472, 0.268], [7.952, 7.078, 12.832]]}}, "run_times": ["melt and quench on the learned potential PET-MAD-S 1.6 (with VASP's single points, to correct its pressure), 6 runs (96 to 104 atoms): 4,877 to 5,354 s each on 4 vCPUs (AMD EPYC).", "r²SCAN+rVV10 relaxation in VASP, 6 runs (96 to 104 atoms): 551 to 1,871 s each on 16 vCPUs (AMD EPYC, Intel Xeon).", "a step, with no result, 4 runs: 75 to 179 s each on 16 vCPUs (AMD EPYC, Intel Xeon).", "r²SCAN+rVV10 elastic constants in VASP, 6 runs (96 to 104 atoms): 809 to 1,803 s each on 16 vCPUs (AMD EPYC).", "HSE06 levels in VASP, 4 runs (96 to 104 atoms): 193 to 500 s each on 16 vCPUs (AMD EPYC, Intel Xeon).", "r²SCAN optical spectrum in VASP, 4 runs (96 to 104 atoms): 528 to 1,195 s each on 16 vCPUs (AMD EPYC, Intel Xeon)."]}